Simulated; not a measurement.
{"material": "α-In₂Se₃-type In₂S₃ (fourfold side down) on α-In₂Se₃-type In₂S₃ (fourfold side up), antiparallel, under a vertical pressure of 8 GPa", "series": ["α-In₂Se₃-type In₂S₃ (fourfold side down) on α-In₂Se₃-type In₂S₃ (fourfold side up), antiparallel: the vertical pressure changes"], "method": "Plane-wave PAW DFT in VASP, with static nuclei and a dipole correction, for a free-standing stack. It's relaxed in r²SCAN+rVV10 at 380 eV and 12×12 k-points, and again in each of rev-vdW-DF2, optB86b-vdW and LDA, on that method's own lattice. The lattice is the lone layer's. HSE06-D3(BJ) gives single points on the r²SCAN+rVV10 structures, at 350 eV and 6×6 k-points. Levels are generalised Kohn–Sham ones, on the mesh and the lines of symmetry, or for HSE06 on its mesh and at the main method's edges and valleys. Spin–orbit coupling is left out unless it's named, and starts with spin were tried in r²SCAN+rVV10. Each layer's type of structure is assumed, and it may never have been made in that form. The whole upper layer is shifted along the cell's long diagonal, and at each shift only its mean place in the plane is held. Each stacking keeps its symmetry, which in the hollows is threefold. Barriers and stresses are read from a Fourier series through those energies and slopes. The pressure is a constant force on the outermost atoms, whose work the energies include. Real bilayers switch by moving their walls, so the barrier gives no coercive field. The FFT grids are set by hand, so that compared runs share them, and VASP warns wherever one is under its accurate size.", "definitions": "In the eclipsed stacking the facing anions lie over each other, and the hollow ones are a third and two thirds of the cell's long diagonal from it. A stacking's letters are its planes' sites from the bottom, with capitals for the anions and a space between layers. Two layers are parallel if the sites run the same way from the first plane of each to its second. The binding energy is against the layers alone on the same lattice, per area of one interface, and a spacing is between the facing planes of atoms. The potential's step is the electrostatic potential in the vacuum above less that below, and so is positive where the dipole points up. An electron's vacuum level is that much higher below than above. The polarisation is the dipole per area, which is ε₀ times the step. The moved electrons are those that cross the middle of a gap as the layers are put together.", "known_errors": ["Against measurements, r²SCAN+rVV10's mean absolute error, as a share of their mean, is 16% for the steps of BN's and four dichalcogenides' parallel stacks of 2 to 6 layers (chiefly Wang et al., arXiv:2108.07659, and Cao et al., arXiv:2407.20303; 14 values, mostly too low; 18% in changes between like cases, with 13 of 16 the right way; mark met); 2.8% for a BN bilayer's steps up to 1.7 GPa (arXiv:2609.30491; 5 values, mostly too high; 13% in changes between like cases, with 10 of 10 the right way; mark met); 6% for the splittings at K between the layers of WSe₂ (2 values; 36% in changes between like cases, with 1 of 1 the right way; mark met); 7% for bilayers' shear modes (10 values, mostly too low; 29% in changes between like cases, with 4 of 4 the right way; mark met); 6% for their breathing modes (7 values, mostly too low; 48% in changes between like cases, with 5 of 5 the right way; mark met); 51% for a shear wall's width in WS₂ (Weston et al., arXiv:1911.12664, who don't define it; 1 value, too high; mark missed); 0.3% for hexagonal layers' lattice constants, against their bulk crystals' (11 values, mostly too high; 2.2% in changes between like cases, with 53 of 53 the right way; mark met); 1.6% for the distances between layers' middles, against their bulk crystals' (13 values, mostly too high; 3.4% in changes between like cases, with 67 of 67 the right way; mark met). The marks are our own, and were set beforehand.", "Barriers and binding energies weren't checked against measurements. In an early sample of these bilayers, the bridge's energy differs from the RPA's by 6% (40 cases, and 30% at worst) in r²SCAN+rVV10, and by 77% (40 cases, mostly above, and 124% at worst) in HSE06-D3(BJ). Neither the RPA nor HSE06-D3(BJ) has its own spacings, on which that energy depends steeply.", "The LDA has no long-range dispersion. Its binding energies in an early sample of bilayers differ from r²SCAN+rVV10's by 34% (144 cases, mostly below, and 50% at worst).", "In an early sample, Quantum ESPRESSO differs from VASP by 7% (47 cases, mostly below, and at worst −9.9 against +1.9 mV) in the step, and 11% (56 cases, mostly below, and 18% at worst) in the bridge's energy. Each such percentage is the sum of the differences' sizes over the sum of the values'. A later case can differ by more than the sample's worst.", "A Janus layer's own step differs between the codes through Quantum ESPRESSO's potentials, which were made for PBE. In one MoSSe layer its step is 11% under VASP's with PseudoDojo's and 5% over with SG15's, while harder potentials move VASP's by under 2%.", "Band edges and gaps weren't checked against measurements. These methods' gaps, HSE06's included, are usually under a free layer's quasiparticle gap.", "Sliding needn't be the easiest way out of a hollow, since a layer of this type can also change into its β form. "], "doubts": ["Some of these results are doubtful; see the notes after them."], "layers_from_the_bottom": [{"layer": "α-In₂Se₃-type In₂S₃ (fourfold side up)", "structure": "of α-In₂Se₃'s type", "r²SCAN+rVV10": {"own_lattice_constant_A": 3.868, "strain_percent": 0.0, "size_of_its_own_step_V": 1.64}}, {"layer": "α-In₂Se₃-type In₂S₃ (fourfold side down)", "structure": "of α-In₂Se₃'s type", "r²SCAN+rVV10": {"own_lattice_constant_A": 3.868, "strain_percent": 0.0, "size_of_its_own_step_V": 1.64}}], "symmetry": "The two hollow stackings are each other's mirror images, with the same energy and opposite dipoles. So only the first is listed, and the bridge and the eclipsed stacking have no vertical dipole.", "lattice_constant_A": {"r²SCAN+rVV10": 3.868, "rev-vdW-DF2": 3.891, "optB86b-vdW": 3.882, "LDA": 3.824}, "stackings": {"first hollow": {"sites": "AcBbA BcCaB", "spacing_A": {"r²SCAN+rVV10": 2.393, "rev-vdW-DF2": 2.316, "optB86b-vdW": 2.318, "LDA": 2.254}, "potential's_step_mV": {"r²SCAN+rVV10": 59.2, "rev-vdW-DF2": 46.1, "optB86b-vdW": 43.2, "LDA": 32.2, "HSE06-D3(BJ)": 70.4}, "upward_force_left_on_the_upper_layer_eV_per_A_per_cell": {"HSE06-D3(BJ)": -0.149}, "electrons_moved_up_1e12_per_cm2": {"r²SCAN+rVV10": [-0.69]}, "rise_of_the_mean_potential_at_the_atoms_between_the_layers_mV": {"r²SCAN+rVV10": 65.1, "rev-vdW-DF2": 55.0, "rev-vdW-DF2 with spin–orbit coupling": 54.4, "optB86b-vdW": 52.1, "LDA": 41.2, "HSE06": 76.3}, "shear_mode_of_rigid_layers_per_cm": {"r²SCAN+rVV10": 33.3, "rev-vdW-DF2": 33.8, "optB86b-vdW": 33.8, "LDA": 35.0}, "breathing_mode_of_rigid_layers_per_cm": {"r²SCAN+rVV10": 55.6, "rev-vdW-DF2": 55.6, "optB86b-vdW": 55.7, "LDA": 57.3}, "gap_eV": {"r²SCAN+rVV10": 1.439, "rev-vdW-DF2": 0.955, "rev-vdW-DF2 with spin–orbit coupling": 0.953, "optB86b-vdW": 0.992, "LDA": 1.006, "HSE06": 1.885}, "valence_and_conduction_edges_against_the_vacuum_above_eV": {"r²SCAN+rVV10": [-7.445, -6.006], "rev-vdW-DF2": [-7.246, -6.291], "rev-vdW-DF2 with spin–orbit coupling": [-7.243, -6.29], "optB86b-vdW": [-7.215, -6.223], "LDA": [-7.233, -6.227], "HSE06": [-7.768, -5.884]}, "their_places": {"r²SCAN+rVV10": ["0.33 of the way from Γ to M, with 100% and 0% on the layers from the bottom", "Γ, with 41% and 59% on the layers from the bottom"], "rev-vdW-DF2 with spin–orbit coupling": ["0.38 of the way from Γ to M, with 98% and 2% on the layers from the bottom", "Γ, with 41% and 59% on the layers from the bottom"], "HSE06": ["0.33 of the way from Γ to M, with 100% and 0% on the layers from the bottom", "Γ, with 42% and 58% on the layers from the bottom"]}}, "bridge": {"sites": "midway between the hollows", "energy_over_the_first_hollow_meV_per_cell": {"r²SCAN+rVV10": 93.72, "LDA": 97.6, "HSE06-D3(BJ)": 104.26}, "spacing_A": {"r²SCAN+rVV10": 2.5, "LDA": 2.365}, "upward_force_left_on_the_upper_layer_eV_per_A_per_cell": {"HSE06-D3(BJ)": -0.14}}, "eclipsed": {"sites": "AcBbA AbBcA", "energy_over_the_first_hollow_meV_per_cell": {"r²SCAN+rVV10": 558.49, "rev-vdW-DF2": 576.74, "optB86b-vdW": 575.68, "LDA": 566.97, "HSE06-D3(BJ)": 607.95}, "spacing_A": {"r²SCAN+rVV10": 3.117, "rev-vdW-DF2": 3.072, "optB86b-vdW": 3.07, "LDA": 3.024}, "upward_force_left_on_the_upper_layer_eV_per_A_per_cell": {"HSE06-D3(BJ)": -0.13}}}, "sliding_between_the_hollows": {"change_in_the_step_from_the_first_to_the_second_mV": {"r²SCAN+rVV10": -118.3, "rev-vdW-DF2": -92.1, "optB86b-vdW": -86.4, "LDA": -64.4, "HSE06-D3(BJ)": -140.9}, "half_the_change_in_polarisation_pC_per_m": {"r²SCAN+rVV10": 0.524, "rev-vdW-DF2": 0.408, "optB86b-vdW": 0.383, "LDA": 0.285, "HSE06-D3(BJ)": 0.624}, "methods_agree_on_that_change's_sign": "yes"}, "r²SCAN+rVV10_along_the_long_diagonal": {"shift_from_the_eclipsed_stacking_A": [0.0, 2.233, 3.349], "energy_meV_per_cell": [558.49, 0.0, 93.72], "spacing_A": [3.117, 2.393, 2.5], "potential's_step_mV": [0.0, 59.2, 0.0]}, "r²SCAN+rVV10_structure_in_the_first_hollow": {"cell_A": [[3.3495, -1.9338, 0.0], [3.3495, 1.9338, 0.0], [0.0, 0.0, 30.0]], "fractional_positions": {"S": "0.0000 0.0000 0.2570; 0.3333 0.3333 0.3465; 0.0000 0.0000 0.4602; 0.3333 0.3333 0.5399; 0.6667 0.6667 0.6535; 0.3333 0.3333 0.7430", "In": "0.6667 0.6667 0.2948; 0.3333 0.3333 0.4245; 0.6667 0.6667 0.5755; 0.0000 0.0000 0.7052"}}, "notes_on_the_results": {"doubts": ["A layer's own planes slip into another stacking at these shifts from the eclipsed one, with these energies a cell over the first hollow: in r²SCAN+rVV10 at 1.1 Å (−412 meV) and 2.8 Å (−585 meV); in rev-vdW-DF2 at 1.1 Å (−468 meV) and 2.8 Å (−638 meV); in optB86b-vdW at 1.1 Å (−497 meV) and 2.8 Å (−671 meV); in LDA at 1.1 Å (−479 meV) and 2.8 Å (−669 meV). Holding its mean place shears it, which can set that off. Those points are left out below, and where one lies between the hollows no barrier, stress or wall is given. In the hollows the layers may keep their form only by symmetry."]}, "run_times": ["r²SCAN+rVV10 relaxation in VASP, 3 runs (5 atoms): 184 to 215 s each on 8 vCPUs (AMD EPYC).", "r²SCAN+rVV10 relaxation in VASP, 22 runs (5 to 10 atoms): 323 to 2,681 s each on 16 vCPUs (AMD EPYC, Intel Xeon).", "r²SCAN+rVV10 single point and bands in VASP (10 atoms): 219 s on 16 vCPUs (AMD EPYC).", "r²SCAN+rVV10 single points in VASP (10 atoms): 1,171 s on 16 vCPUs (AMD EPYC).", "rev-vdW-DF2 relaxation in VASP, 6 runs (5 to 10 atoms): 113 to 429 s each on 8 vCPUs (AMD EPYC, Intel Xeon).", "rev-vdW-DF2 relaxation in VASP, 8 runs (10 atoms): 341 to 1,905 s each on 16 vCPUs (AMD EPYC, Intel Xeon).", "rev-vdW-DF2 single point and bands in VASP (10 atoms): 238 s on 16 vCPUs (AMD EPYC).", "rev-vdW-DF2 single point and bands with spin–orbit coupling in VASP (10 atoms): 397 s on 32 vCPUs (AMD EPYC).", "rev-vdW-DF2 single points in VASP (10 atoms): 607 s on 8 vCPUs (AMD EPYC).", "optB86b-vdW relaxation in VASP, 6 runs (5 to 10 atoms): 209 to 530 s each on 8 vCPUs (AMD EPYC, Intel Xeon).", "optB86b-vdW relaxation in VASP, 9 runs (10 atoms): 795 to 2,085 s each on 16 vCPUs (AMD EPYC, Intel Xeon).", "optB86b-vdW single point and bands in VASP (10 atoms): 217 s on 16 vCPUs (Intel Xeon).", "optB86b-vdW single points in VASP (10 atoms): 466 s on 8 vCPUs (AMD EPYC).", "LDA relaxation in VASP, 6 runs (5 to 10 atoms): 53 to 588 s each on 8 vCPUs (AMD EPYC, Intel Xeon).", "LDA relaxation in VASP, 8 runs (10 atoms): 748 to 1,951 s each on 16 vCPUs (AMD EPYC, Intel Xeon).", "LDA single point and bands in VASP (10 atoms): 177 s on 16 vCPUs (AMD EPYC).", "LDA single points in VASP (10 atoms): 482 s on 8 vCPUs (Intel Xeon).", "HSE06-D3(BJ) single point in VASP, 3 runs (10 atoms): 1,369 to 2,221 s each on 32 vCPUs (AMD EPYC, Intel Xeon).", "r²SCAN+rVV10 single points with spin in VASP (10 atoms): 780 s on 16 vCPUs (AMD EPYC).", "r²SCAN+rVV10 single points of the layers, together and alone, in VASP (10 atoms): 447 s on 16 vCPUs (AMD EPYC)."]}